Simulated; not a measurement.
{"formula": "GaOF", "space_group": "Pmmn", "property": "relaxed structure and formation energy", "method": {"name": "r²SCAN+rVV10", "program": "dft", "known_error": "On layered crystals in our tests, it missed measured formation enthalpies by 0.08 eV per atom and volumes by 1.9% on average; but in 131 F-rich crystals, r²SCAN+rVV10, mostly without a U, made every volume smaller than the measured one, by 6% on average. Its competing phases and elements may have used any of our builds. Put on one zero, their energies agreed within 0.13 meV per atom in nine of ten, but about one magnetic run in fifty ended in another state."}, "notes": ["The hull is built from a list of measured and predicted phases of these elements, in the same method. Most of those were relaxed by a learned potential and then loosely by DFT, which in a few left the potential's cell as it was.", "The formation energy is relative to α-Ga, O₂ molecules and F₂ molecules.", "The gap in r²SCAN+rVV10 is typically 20 to 30% too narrow, by our tests."], "caution": "Some of these results are doubtful; see the notes after them.", "structure": {"origin_choice": 2, "cell": {"a": 2.99, "b": 3.767, "c": 5.652}, "sites": [["Ga", "2a", 0.25, 0.25, 0.1579], ["O", "2b", 0.25, 0.75, 0.0873], ["F", "2b", 0.25, 0.75, 0.6277]], "relaxed_in": "r²SCAN+rVV10", "before_relaxation": {"source": "a guess, made by putting other elements into a known structure and scaling its cell", "space_group": "Pmmn", "origin_choice": 2, "cell": {"a": 2.906, "b": 3.348, "c": 7.333}, "sites": [["Ga", "2a", 0.25, 0.25, 0.1036], ["O", "2b", 0.25, 0.75, 0.0486], ["F", "2b", 0.25, 0.75, 0.6856]]}}, "values": {"formation_energy_eV_per_atom": -2.437, "energy_above_hull_meV_per_atom": 64, "cohesive_energy_eV_per_atom": 4.69, "band_gap_eV": 3.9, "gap_is_direct": true, "least_direct_gap_eV": 3.9, "density_g_per_cm3": 5.46, "volume_Å3_per_atom": 10.61, "magnetic_order": "none", "dimensions_of_bonding": 2, "is_polar": false, "nearest_neighbours_Å": {"Ga–F": 1.92, "Ga–O": 1.93}, "neighbours": {"Ga": "2 F at 1.92 Å and 4 O (2 at 1.93 and 2 at 2.04 Å) [GaF₂O₄ octahedron, angles 82 to 102°]", "O": "4 Ga (2 at 1.93 and 2 at 2.04 Å)", "F": "2 Ga at 1.92 Å (102° apart)"}, "shortest_distances_of_other_pairs_Å": {"Ga–Ga": 2.99}, "lowest_mixture_of_other_formulas": [{"formula": "Ga2O3", "space_group": "C2/m", "share_of_atoms": 0.556, "formation_energy_eV_per_atom": -2.147, "structure_is_from": "the Materials Project"}, {"formula": "GaF3", "space_group": "R-3c", "share_of_atoms": 0.444, "formation_energy_eV_per_atom": -2.944, "structure_is_from": "the Materials Project"}], "energy_above_that_mixture_meV_per_atom": 64}, "notes_on_the_results": {"notes": ["DFT reaches this structure both by itself and after a learned potential has taken the relaxation's first steps. No distortion of lower symmetry was looked for, except any that an order of spins or orbitals brings, so the crystal may be unstable against one.", "The crystal's relaxation moved far from the starting structure.", "Through its 4 O and 2 F, Ga shares edges with 6 Ga, and corners with 2 Ga (Ga–O–Ga 156°).", "The strongest bonds, judged by their lengths, form layers, and the shortest contact between those is F–F at 2.81 Å.", "Another structure of this formula, one from OQMD in space group P4_12_12, lies 48 meV per atom below the crystal. That structure has a formation energy of −2.485 eV per atom and 10.8 Å³ per atom, and is listed with 12 atoms in its primitive cell. On its own mesh of k-points, that structure's gap is 3.7 eV in r²SCAN+rVV10.", "No moments survive from a start with parallel spins.", "The band gap is direct, at Γ."]}, "run_times": {"relaxation_and_ground_state": ["The learned potential PET-MAD, first guess at the structure, which DFT may not use (6 atoms): 18 s on 4 vCPUs (AMD EPYC).", "r²SCAN+rVV10 single point, 2 runs (6 atoms, 120 k-points, spin-polarised): 8 s each on 4 vCPUs (AMD EPYC).", "r²SCAN+rVV10 relaxation, 4 runs (6 atoms): from 7 s (144 k-points, 2 steps) to 14 s (120 k-points, 11 steps) on 4 vCPUs (AMD EPYC), summing to 39 s.", "r²SCAN+rVV10 relaxation (6 atoms, 600 k-points, 2 steps): 5 s on 16 vCPUs (AMD EPYC).", "r²SCAN+rVV10 single point with band energies, 2 runs (6 atoms, 144 k-points): 5 s (bands at 4 k-points) and 8 s (bands at 170 k-points) on 4 vCPUs (AMD EPYC).", "Together these used 7.1 vCPU-minutes."]}}